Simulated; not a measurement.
{"formula": "Na3Tm2SbTe6", "space_group": "C2/m", "property": "band gap", "method": {"name": "HSE06, without phonons or spin–orbit coupling, but for the values that name the coupling", "program": "our DFT code", "known_error": "In our tests on six semiconductors with 4f electrons in the core, HSE06's gap was narrower than the measured one, mostly an edge of absorption, by 0.35 eV on average and by up to 0.6."}, "notes": ["HSE06's band edges were sought on its k-mesh, at points where the ground state's bands lie at or near their edges, and where its own levels pointed to a narrower gap. So a place that symmetry doesn't fix is usually taken from those bands, and is only rough.", "Real 4f levels can lie within the gap, and absorb light below it.", "Coordinates of k are in the reciprocal axes of the conventional cell.", "The remaining notes are on the crystal's structure and ground state.", "Tm is calculated as trivalent, with its 4f electrons held in the core, so their moment and levels are left out. Its PAW file is pslibrary's, regenerated with an added f projector that was set by agreement with VASP.", "Tm's empty 4f level may really lie below the conduction band, and narrow the gap.", "The ground state's values with spin–orbit coupling are our DFT code's without it, plus the changes that VASP finds in r²SCAN, since our DFT code can't add it with our PAW files that hold 4f electrons in the core."], "caution": "The crystal's structure or ground state is in some doubt; see the notes after the results.", "values": {"band_gap_eV": 2.33, "gap_type": "indirect", "valence_top_at": "near k = (0.19, 0.24, 0.15)", "conduction_bottom_at": "near k = (0.45, 0.63, −0.47)", "least_direct_gap_eV": 2.43, "least_direct_gap_at": "near k = (0.23, 0, 0.33)", "band_gap_with_spin_orbit_eV": 2.19, "least_direct_gap_with_spin_orbit_eV": 2.26}, "structure": {"cell": {"a": 7.567, "b": 13.105, "c": 7.825, "beta": 108.79}, "sites": [["Na", "2a", 0, 0, 0], ["Na", "4g", 0, 0.3373, 0], ["Tm", "4h", 0, 0.1672, 0.5], ["Sb", "2d", 0, 0.5, 0.5], ["Te", "4i", 0.2417, 0, 0.7304], ["Te", "8j", 0.2448, 0.3327, 0.7322]], "relaxed_in": "r²SCAN+rVV10", "starting_structure": "a calculated one from the Alexandria database"}, "ground_state": {"method": "r²SCAN+rVV10", "program": "our DFT code", "energy_above_hull_meV_per_atom": 3, "band_gap_eV": 2.04, "band_gap_with_spin_orbit_eV": 1.91, "magnetic_order_without_4f_moments": "none"}, "notes_on_the_results": {"notes": ["The gap with spin–orbit coupling is HSE06's, less the 0.14 eV that the coupling takes from the gap in VASP's r²SCAN on this structure. That is only an estimate, and may be too wide, since VASP's band edges weren't searched for. The least direct gap with it is estimated in the same way. The coupling can't be added in our DFT code, since our PAW files with 4f electrons in the core are only scalar-relativistic.", "The remaining notes are on the crystal's structure and ground state.", "The ground state's band edges weren't searched for again with spin–orbit coupling, so its gap with that may be too wide."]}, "run_times": {"this_property": ["Our DFT code, HSE06 single point with band energies (12 atoms, 3×3×3 k-mesh, bands at 11 k-points): 2.7 min on 16 vCPUs (AMD EPYC)."]}}